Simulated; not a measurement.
{"series": "The Ba–Si system: Hall coefficients", "what_changes": "the structure, and the share of Si where the formulas differ", "about": "These values are gathered from the members' own records, and the series may have further members that aren't given here. A pair of members is compared in the methods that have both. The methods disagree on it if two put it in opposite orders, each by more than any stated margin, and it's otherwise too close to tell if one is within that margin. Signs are counted likewise. A percentage is null where the mean size is within the margin. Agreement between methods doesn't show that they're right.", "quantities": [{"quantity": "the mean weak-field Hall coefficient at 295 K, for equal mean free paths, in 1e-10 m³/C", "methods_and_checks": ["Plane-wave PAW DFT, on perfect crystals at zero pressure, some of which may really be disordered, or stable only at another pressure or temperature. The main method is r²SCAN. Every method takes the main one's 0 K lattice. The transport is semiclassical, and the scattering isn't calculated: all states are assumed to have equal paths. The mean is a third of the Hall tensor's trace, and is negative for electrons. Our Hall coefficients missed their lab check, which was fixed beforehand for equal paths. In 15 nonmagnetic compounds at room temperature, two of them silicides and none an aluminide, the main method's differed from the measured ones by a median 59%, with one sign wrong, and 5 of 14 elements' signs were wrong too. For equal times the compounds' differed by 57%, with no sign wrong. With the phonons' own scattering they differed by 39%, with no sign wrong, in the 14 that gave a value. Most of the measurements are of films or were read off figures, and three doubtful ones were left out. Other studies of three of our worst misses, which we looked for only afterwards, differ from those used by up to tenfold and lie nearer to ours, so these figures may overstate our errors up to twofold."], "members": [{"member": "BaSi (Cmcm)", "note": "The mean Hall coefficient's sign depends on the scattering: r²SCAN's for equal paths is the opposite of that for equal times and the phonons' own scattering in r²SCAN, and so may be wrong. In r²SCAN its bands' parts of the mean Hall coefficient for equal paths nearly cancel, so unequal scattering could change even its sign. In r²SCAN its ρλ differs 3.6-fold between directions, so a polycrystal's Hall coefficient can lie far from this mean.", "r²SCAN": -13.8, "PBEsol": -13.5, "LAK": -3.86, "HSE06": -11.7, "r²SCAN with spin–orbit coupling": -13.9}, {"member": "BaSi2 (P-3m1)", "note": "In r²SCAN its bands' parts of the mean Hall coefficient for equal paths nearly cancel, so unequal scattering could change even its sign.", "r²SCAN": -1.19, "PBEsol": -0.196, "LAK": -2.5, "HSE06": -2.6, "r²SCAN with spin–orbit coupling": -1.2}, {"member": "BaSi2 (P6/mmm)", "note": "Its lattice has imaginary harmonic phonons at 295 K in r²SCAN, PBEsol and RPBE, of up to 15i meV. Whether the real crystal keeps this structure wasn't calculated. In r²SCAN, PBEsol and RPBE the program warned that its phonons hadn't converged with their meshes. In r²SCAN its bands' parts of the mean Hall coefficient for equal paths nearly cancel, so unequal scattering could change even its sign. In r²SCAN its ρλ differs 3.8-fold between directions, so a polycrystal's Hall coefficient can lie far from this mean.", "r²SCAN": -0.52, "PBEsol": -0.579, "LAK": -1.2, "HSE06": -0.501, "r²SCAN with spin–orbit coupling": -0.511}], "agreement": {"margin": 0.05, "all methods": {"on_each_member's_sign": {"agree": 3, "disagree": 0}, "on_each_pair's_order": {"agree": 2, "disagree": 1}}, "PBEsol against r²SCAN": {"on_each_member's_sign": {"agree": 3, "disagree": 0}, "on_each_pair's_order": {"agree": 2, "disagree": 1}, "mean_difference": 0.412, "mean_absolute_difference_as_percent_of_the_mean_size": 8.7, "mean_absolute_difference_in_changes_between_members_as_percent_of_their_mean_size": 7.9}, "LAK against r²SCAN": {"on_each_member's_sign": {"agree": 3, "disagree": 0}, "on_each_pair's_order": {"agree": 3, "disagree": 0}, "mean_difference": 2.65, "mean_absolute_difference_as_percent_of_the_mean_size": 76.9, "mean_absolute_difference_in_changes_between_members_as_percent_of_their_mean_size": 84.7}, "HSE06 against r²SCAN": {"on_each_member's_sign": {"agree": 3, "disagree": 0}, "on_each_pair's_order": {"agree": 3, "disagree": 0}, "mean_difference": 0.236, "mean_absolute_difference_as_percent_of_the_mean_size": 22.8, "mean_absolute_difference_in_changes_between_members_as_percent_of_their_mean_size": 26.4}, "r²SCAN with spin–orbit coupling against r²SCAN": {"on_each_member's_sign": {"agree": 3, "disagree": 0}, "on_each_pair's_order": {"agree": 3, "disagree": 0}, "mean_difference": -0.0337, "mean_absolute_difference_as_percent_of_the_mean_size": 0.8, "mean_absolute_difference_in_changes_between_members_as_percent_of_their_mean_size": 0.8}}}, {"quantity": "the mean weak-field Hall coefficient at 295 K, for equal relaxation times, in 1e-10 m³/C", "methods_and_checks": ["Plane-wave PAW DFT, on perfect crystals at zero pressure, some of which may really be disordered, or stable only at another pressure or temperature. The main method is r²SCAN. Every method takes the main one's 0 K lattice. The transport is semiclassical, and the scattering isn't calculated: all states are assumed to have equal times. The mean is a third of the Hall tensor's trace, and is negative for electrons. Our Hall coefficients missed their lab check, which was fixed beforehand for equal paths. In 15 nonmagnetic compounds at room temperature, two of them silicides and none an aluminide, the main method's differed from the measured ones by a median 59%, with one sign wrong, and 5 of 14 elements' signs were wrong too. For equal times the compounds' differed by 57%, with no sign wrong. With the phonons' own scattering they differed by 39%, with no sign wrong, in the 14 that gave a value. Most of the measurements are of films or were read off figures, and three doubtful ones were left out. Other studies of three of our worst misses, which we looked for only afterwards, differ from those used by up to tenfold and lie nearer to ours, so these figures may overstate our errors up to twofold."], "members": [{"member": "BaSi (Cmcm)", "note": "The mean Hall coefficient's sign depends on the scattering: r²SCAN's for equal paths is the opposite of that for equal times and the phonons' own scattering in r²SCAN, and so may be wrong. In r²SCAN its bands' parts of the mean Hall coefficient for equal paths nearly cancel, so unequal scattering could change even its sign. In r²SCAN its ρλ differs 3.6-fold between directions, so a polycrystal's Hall coefficient can lie far from this mean.", "r²SCAN": 20.8, "PBEsol": 1.32, "LAK": 48.5, "HSE06": 33.2, "r²SCAN with spin–orbit coupling": 20.5}, {"member": "BaSi2 (P-3m1)", "note": "In r²SCAN its bands' parts of the mean Hall coefficient for equal paths nearly cancel, so unequal scattering could change even its sign.", "r²SCAN": -6.14, "PBEsol": -3.47, "LAK": -8.1, "HSE06": -7.48, "r²SCAN with spin–orbit coupling": -6.17}, {"member": "BaSi2 (P6/mmm)", "note": "Its lattice has imaginary harmonic phonons at 295 K in r²SCAN, PBEsol and RPBE, of up to 15i meV. Whether the real crystal keeps this structure wasn't calculated. In r²SCAN, PBEsol and RPBE the program warned that its phonons hadn't converged with their meshes. In r²SCAN its bands' parts of the mean Hall coefficient for equal paths nearly cancel, so unequal scattering could change even its sign. In r²SCAN its ρλ differs 3.8-fold between directions, so a polycrystal's Hall coefficient can lie far from this mean.", "r²SCAN": -0.948, "PBEsol": -0.958, "LAK": -1.44, "HSE06": -1.05, "r²SCAN with spin–orbit coupling": -0.96}], "agreement": {"margin": 0.05, "all methods": {"on_each_member's_sign": {"agree": 3, "disagree": 0}, "on_each_pair's_order": {"agree": 3, "disagree": 0}}, "PBEsol against r²SCAN": {"on_each_member's_sign": {"agree": 3, "disagree": 0}, "on_each_pair's_order": {"agree": 3, "disagree": 0}, "mean_difference": -5.61, "mean_absolute_difference_as_percent_of_the_mean_size": 79.5, "mean_absolute_difference_in_changes_between_members_as_percent_of_their_mean_size": 82.2}, "LAK against r²SCAN": {"on_each_member's_sign": {"agree": 3, "disagree": 0}, "on_each_pair's_order": {"agree": 3, "disagree": 0}, "mean_difference": 8.42, "mean_absolute_difference_as_percent_of_the_mean_size": 108.1, "mean_absolute_difference_in_changes_between_members_as_percent_of_their_mean_size": 110.1}, "HSE06 against r²SCAN": {"on_each_member's_sign": {"agree": 3, "disagree": 0}, "on_each_pair's_order": {"agree": 3, "disagree": 0}, "mean_difference": 3.65, "mean_absolute_difference_as_percent_of_the_mean_size": 49.6, "mean_absolute_difference_in_changes_between_members_as_percent_of_their_mean_size": 51.0}, "r²SCAN with spin–orbit coupling against r²SCAN": {"on_each_member's_sign": {"agree": 3, "disagree": 0}, "on_each_pair's_order": {"agree": 3, "disagree": 0}, "mean_difference": -0.114, "mean_absolute_difference_as_percent_of_the_mean_size": 1.2, "mean_absolute_difference_in_changes_between_members_as_percent_of_their_mean_size": 1.1}}}, {"quantity": "the mean weak-field Hall coefficient at 295 K, for the phonons' own scattering, in 1e-10 m³/C", "methods_and_checks": ["Plane-wave PAW DFT, on perfect crystals at zero pressure, some of which may really be disordered, or stable only at another pressure or temperature. The main method is r²SCAN. The linearised Boltzmann equation was solved at 295 K, at each functional's own 0 K lattice and without spin–orbit coupling, with harmonic phonons and their couplings from density-functional perturbation theory. It leaves out thermal expansion, anharmonicity, defects and all other scattering. The mean is a third of the Hall tensor's trace, and is negative for electrons. Our Hall coefficients missed their lab check, which was fixed beforehand for equal paths. In 15 nonmagnetic compounds at room temperature, two of them silicides and none an aluminide, the main method's differed from the measured ones by a median 59%, with one sign wrong, and 5 of 14 elements' signs were wrong too. For equal times the compounds' differed by 57%, with no sign wrong. With the phonons' own scattering they differed by 39%, with no sign wrong, in the 14 that gave a value. Most of the measurements are of films or were read off figures, and three doubtful ones were left out. Other studies of three of our worst misses, which we looked for only afterwards, differ from those used by up to tenfold and lie nearer to ours, so these figures may overstate our errors up to twofold."], "members": [{"member": "BaSi (Cmcm)", "note": "In r²SCAN its ρλ differs 3.6-fold between directions, so a polycrystal's Hall coefficient can lie far from this mean. With the phonons' scattering, the methods disagree on the mean Hall coefficient's sign.", "r²SCAN": 13.6, "PBEsol": -6.61, "RPBE": -0.015}, {"member": "BaSi2 (P-3m1)", "r²SCAN": -5.36, "PBEsol": -2.22, "RPBE": -4.41}, {"member": "BaSi2 (P6/mmm)", "note": "Its lattice has imaginary harmonic phonons at 295 K in r²SCAN, PBEsol and RPBE, of up to 15i meV. Whether the real crystal keeps this structure wasn't calculated. In r²SCAN, PBEsol and RPBE the program warned that its phonons hadn't converged with their meshes. In r²SCAN its ρλ differs 3.8-fold between directions, so a polycrystal's Hall coefficient can lie far from this mean. There's no value in r²SCAN, PBEsol and RPBE."}], "agreement": {"margin": 0.05, "all methods": {"on_each_member's_sign": {"agree": 1, "disagree": 1}, "on_each_pair's_order": {"agree": 0, "disagree": 1}}, "PBEsol against r²SCAN": {"on_each_member's_sign": {"agree": 1, "disagree": 1}, "on_each_pair's_order": {"agree": 0, "disagree": 1}, "mean_difference": -8.54, "mean_absolute_difference_as_percent_of_the_mean_size": 123.2, "mean_absolute_difference_in_changes_between_members_as_percent_of_their_mean_size": 123.2}, "RPBE against r²SCAN": {"on_each_member's_sign": {"agree": 1, "disagree": 0, "too_close_to_tell": 1}, "on_each_pair's_order": {"agree": 1, "disagree": 0}, "mean_difference": -6.33, "mean_absolute_difference_as_percent_of_the_mean_size": 76.8, "mean_absolute_difference_in_changes_between_members_as_percent_of_their_mean_size": 76.8}}}, {"quantity": "the transverse magnetoresistance at 295 K, in 10 T and for a path of 10 nm, in %", "methods_and_checks": ["Plane-wave PAW DFT, on perfect crystals at zero pressure, some of which may really be disordered, or stable only at another pressure or temperature. The main method is r²SCAN. Every method takes the main one's 0 K lattice. The transport is semiclassical, and the scattering isn't calculated: all states are assumed to have equal paths. It's a mean over three axes at right angles, and has no lab check."], "members": [{"member": "BaSi (Cmcm)", "r²SCAN": 2.3, "PBEsol": 1.9, "LAK": 2.8, "HSE06": 2.7, "r²SCAN with spin–orbit coupling": 2.3}, {"member": "BaSi2 (P-3m1)", "r²SCAN": 1.3, "PBEsol": 1.7, "LAK": 1.1, "HSE06": 1.1, "r²SCAN with spin–orbit coupling": 1.3}, {"member": "BaSi2 (P6/mmm)", "note": "Its lattice has imaginary harmonic phonons at 295 K in r²SCAN, PBEsol and RPBE, of up to 15i meV. Whether the real crystal keeps this structure wasn't calculated. In r²SCAN, PBEsol and RPBE the program warned that its phonons hadn't converged with their meshes.", "r²SCAN": 1.3, "PBEsol": 1.4, "LAK": 1.2, "HSE06": 1.2, "r²SCAN with spin–orbit coupling": 1.3}], "agreement": {"margin": 0.01, "all methods": {"on_each_member's_sign": {"agree": 3, "disagree": 0}, "on_each_pair's_order": {"agree": 2, "disagree": 1}}, "PBEsol against r²SCAN": {"on_each_member's_sign": {"agree": 3, "disagree": 0}, "on_each_pair's_order": {"agree": 2, "disagree": 0, "too_close_to_tell": 1}, "mean_difference": 0.0333, "mean_absolute_difference_as_percent_of_the_mean_size": 18.4, "mean_absolute_difference_in_changes_between_members_as_percent_of_their_mean_size": 80.0}, "LAK against r²SCAN": {"on_each_member's_sign": {"agree": 3, "disagree": 0}, "on_each_pair's_order": {"agree": 2, "disagree": 0, "too_close_to_tell": 1}, "mean_difference": 0.0667, "mean_absolute_difference_as_percent_of_the_mean_size": 16.3, "mean_absolute_difference_in_changes_between_members_as_percent_of_their_mean_size": 70.0}, "HSE06 against r²SCAN": {"on_each_member's_sign": {"agree": 3, "disagree": 0}, "on_each_pair's_order": {"agree": 2, "disagree": 0, "too_close_to_tell": 1}, "mean_difference": 0.0333, "mean_absolute_difference_as_percent_of_the_mean_size": 14.3, "mean_absolute_difference_in_changes_between_members_as_percent_of_their_mean_size": 60.0}, "r²SCAN with spin–orbit coupling against r²SCAN": {"on_each_member's_sign": {"agree": 3, "disagree": 0}, "on_each_pair's_order": {"agree": 2, "disagree": 0, "too_close_to_tell": 1}, "mean_difference": 0.0, "mean_absolute_difference_as_percent_of_the_mean_size": 0.0, "mean_absolute_difference_in_changes_between_members_as_percent_of_their_mean_size": 0.0}}}]}